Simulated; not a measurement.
{"material": "amorphous Al₇₂B₂₃Ca₅ oxide", "family": "silicate glasses and oxynitrides", "design": {"base": "Al", "second": "Ca", "second_percent": 5, "third": "B", "third_percent": 23, "fourth": null, "fourth_percent": 0, "nitrogen": 0}, "nominal_atomic_percent": {"Al": 29.09, "B": 9.29, "Ca": 2.02, "O": 59.6}, "method": "One cell of this glass, which learned potentials quenched from the melt and DFT then relaxed. One cell's values scatter about the glass's. Springs kept the hot anions from pairing. So fast a quench leaves more disorder than a real glass has, and the composition may really crystallise or unmix. VASP then calculated the cells in r²SCAN+rVV10 at one k-point, without spin. A cell counts as relaxed if no force is over 0.15 eV/Å. A learned potential proposes how the ions follow a strain or a field, and directions in which it slides are pinned. That can leave one cell's modulus a fifth too high. The moduli are Voigt's averages, an upper bound. Neighbours are counted within 1.32 times the cation's usual distance to its three nearest anions, and their means are over the cations. The mean bond length averages each kind of bond's median. The formation energy is from the elements' crystals and molecules, whose runs had their own cutoff and k-meshes, with no correction. The electrons' responses are plain r²SCAN's. The spectrum is of independent electrons on a finer mesh, with the empty bands raised by HSE06's shift. Tauc's line is fitted where α is 30,000 to 200,000 per cm, and no gap is given where it ends well below the cells' lowest transitions. The index is at 633 nm, from ε∞ in a finite field, with that spectrum's dispersion.", "check_against_measurements": {"summary": "Against measurements on dense films and bulk glasses of oxides and oxynitrides, this method's mean error, and its root-mean-square error in a change, were: density 1% low and 5% (45 cases); Young's modulus 18% low and 21% (29 cases); index 1% high and 3% (34 cases); dielectric constant κ 3% low and 37% (76 cases); Tauc gap 13% low and 23% (31 cases, and 1 with no value). Over amorphous materials of all sorts, they were 1% high and 2% for 50 bond lengths, and 1% high and 13% for 53 coordination numbers. No formation energy or thermal conductivity was compared.", "properties": {"density": {"bar": "met", "least_change_taken_as_resolved": "12%"}, "Young's modulus": {"bar": "missed, with an error in a change of 21% (23% among films), against a bar of 11% and 64% for predicting no change", "least_change_taken_as_resolved": "26%"}, "refractive index": {"bar": "missed, with an error in a change of 4.1% among films, against a bar of 3.5% and 19% for predicting no change", "least_change_taken_as_resolved": "7%"}, "dielectric constant κ": {"bar": "missed, with an error in a change of 37% (45% among films), against a bar of 15% and 90% for predicting no change", "least_change_taken_as_resolved": "45%"}, "Tauc gap": {"bar": "missed, with an error in a change of 23%, against a bar of 9% and 39% for predicting no change", "least_change_taken_as_resolved": "26%"}, "mean bond length": {"bar": "missed, with an error in a change of 2.7% among films, against a bar of 2% and 22% for predicting no change", "least_change_taken_as_resolved": "4%"}, "mean coordination number": {"bar": "missed, with an error in a change of 13% (15% among films), against a bar of 10% and 69% for predicting no change", "least_change_taken_as_resolved": "17%"}}}, "atoms_in_the_cell": {"Al": 28, "B": 10, "Ca": 2, "O": 59}, "density_g_per_cm3": 2.811, "youngs_modulus_gpa": 121.727, "mean_coordination": 4.275, "mean_bond_length_angstrom": 1.772, "formation_energy_ev_per_atom": -3.049, "static_dielectric_constant": 6.869, "refractive_index": 1.622, "tauc_gap_ev": 5.84, "bulk_modulus_gpa": 92.04, "shear_modulus_gpa": 47.565, "electronic_dielectric_constant": 2.595, "hse06_gap_between_levels_at_gamma_ev": 5.334, "failures": [], "structure_from_the_learned_potential": {"cubic_cell_side_angstrom": 10.389, "positions_angstrom": {"Al": [[10.068, 3.607, 7.669], [7.947, 5.471, 9.181], [4.613, 5.972, 9.082], [3.348, 0.176, 6.188], [7.057, 7.025, 6.312], [1.153, 9.289, 10.369], [8.787, 2.081, 5.128], [6.518, 1.888, 0.729], [5.192, 3.445, 2.79], [9.005, 0.554, 2.219], [1.904, 1.342, 8.261], [9.171, 7.229, 0.55], [7.005, 3.84, 6.73], [5.823, 8.407, 0.354], [8.771, 4.191, 1.64], [0.684, 2.026, 0.178], [2.586, 4.443, 7.899], [5.505, 7.402, 2.765], [4.714, 1.812, 8.303], [7.498, 5.436, 3.933], [3.578, 3.408, 0.01], [8.223, 9.647, 10.11], [4.232, 3.048, 5.731], [6.44, 0.947, 5.763], [9.041, 9.505, 6.667], [5.316, 0.11, 2.944], [7.532, 8.894, 4.052], [6.235, 5.06, 0.961]], "B": [[1.138, 3.737, 1.784], [0.445, 1.752, 3.102], [3.133, 9.596, 1.652], [3.506, 8.375, 9.838], [0.738, 6.149, 2.575], [3.469, 7.956, 4.762], [0.865, 0.432, 5.382], [6.768, 10.32, 8.466], [4.228, 6.666, 6.475], [9.217, 7.254, 8.212]], "Ca": [[0.624, 8.694, 3.504], [1.209, 4.501, 4.948]], "O": [[9.848, 8.268, 7.683], [2.078, 2.972, 0.87], [4.585, 1.278, 5.559], [7.34, 3.402, 0.922], [8.253, 0.582, 5.929], [6.286, 10.152, 4.4], [3.223, 6.87, 5.595], [6.256, 9.938, 9.668], [6.302, 4.846, 2.835], [9.832, 9.012, 0.146], [1.451, 0.531, 9.805], [1.02, 3.02, 3.06], [4.291, 3.67, 4.174], [5.802, 1.735, 2.386], [5.371, 3.233, 7.201], [3.083, 9.188, 5.196], [3.052, 2.71, 8.731], [5.186, 2.098, 9.967], [6.021, 9.068, 2.122], [8.157, 5.619, 0.685], [8.113, 10.002, 8.326], [5.495, 6.741, 1.167], [9.568, 6.485, 9.308], [1.403, 5.091, 1.983], [0.072, 9.766, 5.608], [10.222, 3.486, 0.964], [1.682, 0.904, 6.416], [7.598, 8.067, 0.184], [2.733, 3.57, 6.347], [4.032, 5.708, 7.425], [1.852, 9.171, 1.613], [0.265, 1.061, 1.767], [7.969, 0.723, 0.784], [10.307, 6.988, 1.834], [5.382, 7.395, 6.445], [4.698, 4.028, 1.215], [9.879, 3.076, 5.997], [0.966, 6.504, 3.862], [8.28, 4.071, 8.041], [8.833, 9.438, 3.047], [3.962, 9.128, 0.563], [4.633, 7.728, 9.335], [0.336, 2.338, 8.737], [6.114, 0.714, 7.573], [3.637, 0.022, 2.57], [3.544, 0.46, 7.911], [0.898, 4.833, 7.623], [7.901, 6.802, 7.854], [7.105, 2.647, 5.394], [3.281, 4.972, 9.571], [6.973, 7.186, 3.762], [9.234, 1.82, 3.449], [7.18, 5.331, 5.708], [7.994, 8.386, 5.71], [8.922, 4.731, 3.295], [2.257, 8.274, 9.442], [1.038, 0.875, 4.098], [6.181, 5.297, 9.474], [4.04, 7.738, 3.566]]}}, "structure_relaxed_by_dft": {"cubic_cell_side_angstrom": 10.37, "positions_angstrom": {"Al": [[10.055, 3.606, 7.65], [7.939, 5.455, 9.172], [4.606, 5.95, 9.079], [3.341, 0.17, 6.173], [7.038, 7.017, 6.319], [1.143, 9.262, 10.342], [8.773, 2.091, 5.114], [6.503, 1.891, 0.738], [5.177, 3.444, 2.801], [8.987, 0.557, 2.211], [1.903, 1.336, 8.239], [9.149, 7.218, 0.557], [6.99, 3.84, 6.717], [5.804, 8.391, 0.352], [8.762, 4.184, 1.644], [0.678, 2.021, 0.169], [2.575, 4.439, 7.899], [5.49, 7.385, 2.757], [4.703, 1.803, 8.288], [7.494, 5.432, 3.933], [3.584, 3.386, 0.013], [8.198, 9.628, 10.093], [4.212, 3.054, 5.725], [6.428, 0.956, 5.745], [9.023, 9.491, 6.656], [5.303, 0.115, 2.946], [7.515, 8.875, 4.047], [6.232, 5.043, 0.962]], "B": [[1.152, 3.731, 1.771], [0.452, 1.75, 3.091], [3.122, 9.587, 1.64], [3.495, 8.355, 9.801], [0.756, 6.15, 2.563], [3.442, 7.93, 4.752], [0.861, 0.43, 5.376], [6.757, 10.298, 8.438], [4.208, 6.646, 6.469], [9.217, 7.235, 8.198]], "Ca": [[0.618, 8.688, 3.504], [1.224, 4.512, 4.932]], "O": [[9.842, 8.247, 7.657], [2.082, 2.953, 0.865], [4.571, 1.285, 5.542], [7.338, 3.394, 0.919], [8.24, 0.594, 5.914], [6.266, 10.126, 4.4], [3.193, 6.85, 5.599], [6.244, 9.91, 9.639], [6.306, 4.825, 2.837], [9.804, 8.996, 0.144], [1.445, 0.52, 9.777], [1.028, 3.019, 3.054], [4.262, 3.694, 4.175], [5.797, 1.741, 2.401], [5.361, 3.221, 7.188], [3.06, 9.17, 5.177], [3.052, 2.695, 8.719], [5.176, 2.082, 9.955], [5.996, 9.052, 2.117], [8.138, 5.611, 0.695], [8.111, 9.987, 8.305], [5.482, 6.72, 1.162], [9.553, 6.47, 9.305], [1.416, 5.088, 1.967], [0.073, 9.741, 5.606], [10.206, 3.483, 0.955], [1.678, 0.905, 6.412], [7.575, 8.046, 0.183], [2.716, 3.562, 6.352], [4.017, 5.689, 7.424], [1.842, 9.15, 1.604], [0.265, 1.058, 1.754], [7.942, 0.72, 0.785], [10.291, 6.984, 1.83], [5.361, 7.376, 6.43], [4.703, 4.008, 1.216], [9.873, 3.075, 5.98], [1.001, 6.511, 3.848], [8.27, 4.057, 8.023], [8.81, 9.424, 3.042], [3.95, 9.114, 0.548], [4.632, 7.708, 9.308], [0.343, 2.337, 8.716], [6.104, 0.715, 7.544], [3.63, 0.04, 2.553], [3.545, 0.446, 7.898], [0.888, 4.848, 7.628], [7.887, 6.785, 7.848], [7.089, 2.657, 5.372], [3.275, 4.954, 9.569], [6.966, 7.173, 3.741], [9.212, 1.824, 3.436], [7.166, 5.331, 5.702], [7.965, 8.375, 5.707], [8.929, 4.737, 3.297], [2.243, 8.245, 9.41], [1.033, 0.866, 4.087], [6.174, 5.269, 9.456], [4.029, 7.7, 3.564]]}}, "run_times": ["melt and quench on the learned potential PET-MAD-S 1.6 (with VASP's single points, to correct its pressure), 6 runs (99 atoms): 5,224 to 6,038 s each on 4 vCPUs (AMD EPYC).", "r²SCAN+rVV10 relaxation in VASP, 6 runs (99 atoms): 237 to 1,113 s each on 16 vCPUs (AMD EPYC, Intel Xeon).", "r²SCAN response to a field in VASP, 4 runs (99 atoms): 608 to 1,198 s each on 16 vCPUs (AMD EPYC, Intel Xeon).", "r²SCAN+rVV10 force constants in VASP, 4 runs (99 atoms): 351 to 543 s each on 16 vCPUs (AMD EPYC).", "r²SCAN+rVV10 elastic constants in VASP, 6 runs (99 atoms): 620 to 1,027 s each on 16 vCPUs (AMD EPYC, Intel Xeon).", "HSE06 levels in VASP, 4 runs (99 atoms): 94 to 122 s each on 16 vCPUs (AMD EPYC, Intel Xeon).", "r²SCAN optical spectrum in VASP, 4 runs (99 atoms): 240 to 527 s each on 16 vCPUs (AMD EPYC, Intel Xeon)."]}